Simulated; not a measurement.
{"formula": "GdTe", "space_group": "Fm-3m", "property": "surface energy and work function", "of": {"face": "(1 1 1)", "termination": "half a plane of Te, with Gd at 1.79 Å beneath it as cut"}, "method": {"name": "r²SCAN+rVV10 on a slab", "program": "dft", "known_error": "In our r²SCAN tests on four faces of Fe and Ni, work functions were 0.25 to 1.0 eV too low, and Fe's mean surface energy matched measurement; other magnets' are untested."}, "notes": ["The slab was started in the crystal's magnetic order, and no other was tried at the face.", "The surface stress is rough: in our test on one face of a metal, it went from 0.8 to 1.9 N/m with the mesh and the thickness.", "The moments are sizes, for each element's outermost atoms, however deep those lie. Each is within a sphere whose radius is about 0.4 of its atom's shortest bond, so a change in that bond at the face changes the value by that alone.", "The cut leaves half of one plane on each side, and a face that ends in a whole plane can have very different values.", "The cut breaks 18.1 Gd–Te (3.10 Å) bonds per nm², for the two new faces together.", "The values leave out spin–orbit coupling.", "The remaining notes are on the crystal's structure and ground state.", "A real form can lie above another if it is made at high pressure or temperature. DFT can also misrank two forms, as r²SCAN puts rutile above anatase, and hcp Co above bcc."], "caution": "The crystal's structure or ground state is in some doubt; see the notes after the results.", "values": {"surface_energy_J_per_m2": 1.01, "work_function_eV": 4.33, "tensile_surface_stress_averaged_over_directions_N_per_m": 1.3, "outer_atoms_move_out_from_slab_middle_A": {"Te": 0.0}, "moment_within_spheres_of_topmost_atoms_μB": {"Gd": 7.21}, "their_moment_within_spheres_in_the_crystal_μB": {"Gd": 7.15}}, "structure": {"cell": {"a": 6.193}, "sites": [["Gd", "4a", 0, 0, 0], ["Te", "4b", 0.5, 0.5, 0.5]], "relaxed_in": "r²SCAN+rVV10", "starting_structure": "a calculated one from the Materials Project", "slab": {"atoms": 16, "thickness_A": 14.3, "surface_cell": {"a": 4.37, "b": 7.57, "gamma": 90.0}}}, "ground_state": {"method": "r²SCAN+rVV10", "program": "dft", "energy_above_hull_meV_per_atom": 40, "magnetic_order": "antiferromagnetic"}, "notes_on_the_results": {"notes": ["The slab is bare and stoichiometric. A learned potential (PET-OMat, with Tb for Gd) chose its cut and starting positions, from which r²SCAN+rVV10 relaxed it, with its middle held. A reconstruction may have been missed, and no other thickness was tried.", "Another cut of this face gives 1.07 J/m², as the mean of its two sides.", "Another cut of this face gives 1.12 J/m².", "The remaining notes are on the crystal's structure and ground state.", "The crystal lies 40 meV per atom above another structure of this formula, one from the Materials Project in space group P-6m2.", "In its magnetic order, a distortion strains the crystal by up to 0.3%, which is averaged out in the structure that is given.", "r²SCAN+rVV10 can choose the wrong magnetic order in a metal."]}, "run_times": {"this_property": ["The learned potential PET-OMat, first guess at the structure, which DFT may not use (4 atoms): 10 s on 4 vCPUs (AMD EPYC).", "The learned potential PET-OMat, screening and relaxations of candidate slabs, 3 runs (at most 96 atoms): from 25 s (1 face) to 34 s (8 faces) on 16 vCPUs (Intel Xeon), summing to 84 s.", "r²SCAN+rVV10 relaxation in a fixed cell, 6 runs (spin-polarised, cell with vacuum): from 21 s (8 atoms, 81 k-points, 5 steps) to 3.3 min (20 atoms, 25 k-points, 7 steps) on 16 vCPUs (AMD EPYC), summing to 7.8 min.", "r²SCAN+rVV10 single point, 10 runs (spin-polarised): from 16 s (4 atoms, 1,690 k-points) to 4.1 min (20 atoms, 64 k-points, cell with vacuum) on 16 vCPUs (AMD EPYC), summing to 11 min.", "Together these used 5.5 vCPU-hours.", "These runs were for 6 cuts of its faces together."]}}